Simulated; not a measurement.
{"formula": "MgCO3", "space_group": "R-3c", "property": "point defect", "of": {"defect": "O vacancy"}, "method": {"name": "DD-RSH-CAM supercell at one k-point, with the atoms held where r²SCAN left them after a search in PBEsol, and corrected for its size", "program": "VASP 6.6.1, with our DFT code for the band gap and the permittivities, and pydefect 0.10.1 for the correction", "known_error": "Seven anion vacancies' levels were 0.2 eV from measured ones on average."}, "notes": ["Charges from +2 to −2 were calculated, in a supercell of 110 atoms whose images lie 10.3 Å apart. There, at one mean-value k-point, away from Γ, VASP relaxed nine defect structures with PBEsol, and then, with r²SCAN, the best at each charge that the defect held. A relaxation stops, often at its first step in the second functional, once it is predicted to gain under 4 meV more in the first or 8 meV in the second, and that gain is counted. One that runs out of steps may have up to 50 meV left. The size correction (after Kumagai and Oba) uses a static permittivity of 5.5 to 7.1 by axis.", "The remaining notes are on the crystal's structure and ground state.", "The gap in r²SCAN is typically 20 to 30% too narrow, by our tests."], "caution": "Some of these results are doubtful; see the notes after them.", "structure": {"cell": {"a": 4.636, "c": 14.949}, "sites": [["Mg", "6b", 0, 0, 0], ["C", "6a", 0, 0, 0.25], ["O", "18e", 0.277, 0, 0.25]], "relaxed_in": "r²SCAN", "starting_structure": "a measured one from the Crystallography Open Database"}, "values": {"host_band_gap_eV": 10.14, "stable_charges": [2, 1, 0, -1], "transition_levels": [{"charges": "+2/+1", "above_valence_band_eV": 4.05, "below_conduction_band_eV": 6.1}, {"charges": "+1/0", "above_valence_band_eV": 4.86, "below_conduction_band_eV": 5.28}, {"charges": "0/-1", "above_valence_band_eV": 8.37, "below_conduction_band_eV": 1.77}]}, "ground_state": {"method": "r²SCAN", "program": "our DFT code", "energy_above_hull_meV_per_atom": 0, "magnetic_order": "none"}, "notes_on_the_results": {"notes": ["VASP then ran DD-RSH-CAM on five of the defect's structures and on the perfect cell, with the atoms held. Those are the states that were stable in r²SCAN or might become so, and the hybrid hasn't tested any other charge. The valence-band top is the perfect cell's highest level, moved by r²SCAN's step from its k-point to the true top, and the gap of 10.1 eV is DD-RSH-CAM's by our DFT code. DD-RSH-CAM's share of exact exchange falls from 100% at short range to 38% at long range, which is the inverse of the crystal's electronic permittivity, and is half way between at 0.3 Å.", "As the Fermi level rises through the gap, the defect's charge goes from +2 to +1, then 0, then −1. (+2/+1) lies 4.05 eV above the valence-band top and 6.10 eV below the conduction-band bottom. (+1/0) lies 4.86 eV above the valence-band top and 5.28 eV below the conduction-band bottom. (0/−1) lies 8.37 eV above the valence-band top and 1.77 eV below the conduction-band bottom.", "Counting from the valence-band top, the study from r²SCAN's energies, in HSE06's gap of 7.2 eV, has (+2/+1) at 2.09 eV; (+1/0) at 2.84 eV; (0/−1) at 6.25 eV. That puts (+2/+1) 5.07 eV, (+1/0) 4.32 eV and (0/−1) 0.92 eV below HSE06's conduction-band bottom.", "At a charge of +2, its nearest C (at first 1.28 Å away) moves about 0.55 Å outwards. At a charge of +1, with one unpaired electron and 95% of the atoms' spin on one C and two O, its nearest C (at first 1.28 Å away) moves about 0.1 Å outwards. At a charge of 0, its nearest C (at first 1.28 Å away) moves about 0.2 Å inwards. At a charge of −1, with one unpaired electron and 68% of the atoms' spin on one C, its nearest C (at first 1.28 Å away) moves about 0.35 Å inwards.", "At a charge of −2, DD-RSH-CAM leaves a force of 1.8 eV/Å, net of any in the perfect cell, on an atom of a localised state that misses being stable by 0.22 eV, so that state might gain up to some tenths of an eV by relaxing.", "In the study in r²SCAN, the last electron at a charge of −1 is bound hardly more deeply, if at all, than one that traps itself in the perfect crystal, which gains 1.32 eV with its self-interaction avoided. So it may belong or pass to the host, and that charge may not be stable. In our tests on nine oxides of Zn, Cd or main-group metals, DD-RSH-CAM's gap was always wider than the measured one, by 0.7 eV on average. So this gap may be too wide, and levels may lie nearer one edge or both than is given.", "The remaining notes are on the crystal's structure and ground state.", "Learned potentials relaxed some other structures of this formula and put them higher, and DFT didn't calculate them, so one may still be lower."]}, "run_times": {"this_property": ["Our DFT code, r²SCAN DFPT permittivity and Born charges with their ground state (10 atoms, 100 k-points, further k-points of its own for the field's response): 10 s on 4 vCPUs (AMD EPYC).", "Our DFT code, RPA@r²SCAN dielectric matrix at one q-point with its ground state (10 atoms, 9 k-points, 833 empty bands, 150 eV screening cutoff): 8 s on 4 vCPUs (AMD EPYC).", "Our DFT code, DD-RSH-CAM single point (10 atoms, 4×4×4 k-mesh): 11 s on 16 vCPUs (AMD EPYC).", "Our DFT code, DD-RSH-CAM's screened stand-in single point with band energies (10 atoms, 4×4×4 k-mesh, bands at 4 k-points): 21 s on 16 vCPUs (AMD EPYC).", "Our DFT code, r²SCAN single point (10 atoms, 100 k-points): 6 s on 4 vCPUs (AMD EPYC).", "Our DFT code, HSE06 single point with band energies (10 atoms, 4×4×4 k-mesh, bands at 4 k-points): 15 s on 16 vCPUs (AMD EPYC).", "Our DFT code, r²SCAN single point with band energies (10 atoms, 200 k-points, bands at 4 k-points): 4 s on 4 vCPUs (AMD EPYC).", "Our DFT code, r²SCAN DFPT Γ-point phonons, permittivity and Born charges with their ground state (10 atoms, 100 k-points, further k-points of its own for the field's response): 9 s on 16 vCPUs (AMD EPYC).", "pydefect, finite-size charge corrections, 16 runs: 2 to 3 s each on 4 vCPUs, summing to 44 s.", "Its runs, timed or not, include those on the perfect crystal, and the semilocal search for the defect's structures."]}}